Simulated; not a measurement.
{"formula": "MnZn15", "space_group": "P-6m2", "property": "electric field gradients and quadrupole couplings", "method": {"name": "r²SCAN", "program": "dft", "known_error": "In our tests on 74 crystals, none a known magnet or with a U, 83 quadrupole couplings lay typically 10% from the measured ones, but small ones can be far off, and in four salts with nearly degenerate d orbitals Fe's Mössbauer splittings were mostly 1.6 to 3 times too large."}, "notes": ["The gradients are for atoms at rest. Vzz is the tensor's principal value of largest size. A coupling is the size of eQVzz/h, for the isotope's tabulated quadrupole moment Q (Stone, IAEA, INDC(NDS)-0833, 2021). A site's number counts its element's sites in the structure's order.", "The gradients are those of the magnetic state, whose order, uneven filling of the orbitals or slight distortion can give a site a gradient or an asymmetry that the structure's symmetry forbids. Where it makes a site's atoms differ, the largest is given. An NQR line leaves out the hyperfine field of that order, which would split it.", "The remaining notes are on the crystal's structure and ground state.", "r²SCAN can give a metal moments that are too large, or that the real one lacks, and can choose the wrong order."], "caution": "Some of these results are doubtful; see the notes after them.", "values": {"sites": {"Mn": {"Vzz_1e21_V_per_m2": -0.07, "asymmetry": 0.0, "Vzz_axis": "along c", "isotope": "55Mn", "quadrupole_coupling_size_MHz": 0.584, "highest_NQR_line_MHz": 0.175}, "Zn1": {"Vzz_1e21_V_per_m2": -0.5, "asymmetry": 0.0, "isotope": "67Zn", "quadrupole_coupling_size_MHz": 1.49, "highest_NQR_line_MHz": 0.446}, "Zn2": {"Vzz_1e21_V_per_m2": -0.86, "asymmetry": 0.0, "isotope": "67Zn", "quadrupole_coupling_size_MHz": 2.54, "highest_NQR_line_MHz": 0.762}, "Zn3": {"Vzz_1e21_V_per_m2": -3.32, "asymmetry": 0.19, "isotope": "67Zn", "quadrupole_coupling_size_MHz": 9.78, "highest_NQR_line_MHz": 2.91}, "Zn4": {"Vzz_1e21_V_per_m2": -1.14, "asymmetry": 0.37, "isotope": "67Zn", "quadrupole_coupling_size_MHz": 3.35, "highest_NQR_line_MHz": 0.981}, "Zn5": {"Vzz_1e21_V_per_m2": -1.95, "asymmetry": 0.32, "isotope": "67Zn", "quadrupole_coupling_size_MHz": 5.76, "highest_NQR_line_MHz": 1.69}}}, "structure": {"cell": {"a": 5.502, "c": 8.575}, "sites": [["Mn", "1a", 0, 0, 0], ["Zn", "1b", 0, 0, 0.5], ["Zn", "2h", "1/3", "2/3", 0.2492], ["Zn", "3j", 0.5015, 0.4985, 0], ["Zn", "3k", 0.5, 0.5, 0.5], ["Zn", "6n", 0.8347, 0.1653, 0.2497]], "relaxed_in": "r²SCAN", "starting_structure": "a calculated one from the Alexandria database"}, "ground_state": {"method": "r²SCAN", "program": "dft", "energy_above_hull_meV_per_atom": 7, "magnetic_order": "ferromagnetic"}, "notes_on_the_results": {"notes": ["At Mn, a coarser mesh of k-points changes the gradient by 23%.", "By Löwdin's projections, Mn's d orbitals hold 5.91 electrons, and dxy + dx²−y² − (dxz + dyz)/2 − dz² is +0.01, with z along the axis of Vzz. These counts move charge from anions to cations, so they compare only between sites with like neighbours, and to about 0.03 electron. A positive imbalance makes Vzz more positive, but uneven p orbitals, which aren't counted, often outweigh it.", "At Zn1, Zn2, Zn3, Zn4 and Zn5, a coarser mesh of k-points may change the gradient by up to a quarter, or by 0.04 × 10²¹ V/m² where it is small."]}, "run_times": {"this_property": ["r²SCAN single point with electric field gradients, 2 runs (16 atoms, spin-polarised): 48 s (486 k-points) and 94 s (1,152 k-points) on 16 vCPUs (AMD EPYC).", "r²SCAN single point (16 atoms, 1,152 k-points, spin-polarised): 97 s on 16 vCPUs (AMD EPYC).", "Together these used 64 vCPU-minutes."]}}